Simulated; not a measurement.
{"formula": "Sr(SCN)2", "space_group": "C2/c", "property": "point defect", "of": {"defect": "N on S's site"}, "method": {"name": "r²SCAN supercell at one k-point, searched from several starting structures in PBEsol, relaxed in VASP, given its energies by single points in our DFT code, corrected for its size, and set against HSE06's band edges", "program": "VASP 6.6.1 for the supercells' structures, with our DFT code for their energies, our DFT code for the band edges and the permittivity, and pydefect 0.10.1 for the correction", "known_error": "This sort of defect wasn't checked systematically, but donors' levels deeper than 0.1 eV were 0.4 eV from measured ones on average, and anion vacancies' 0.6 eV; formation energies were 0.5 eV off for Schottky and Frenkel pairs, nearly all in halides, and a like calculation of neutral oxygen vacancies was 0.8 eV off. All those tests but the oxygen vacancies' had VASP's energies for the supercells, and not our DFT code's. The cells weren't relaxed again in our DFT code, which would usually change the energies only slightly. A capture's relaxation and emission peak are more sensitive to that."}, "notes": ["Charges from +1 to −1 were calculated, in a supercell of 56 atoms whose images lie 10.5 Å apart. There, at one mean-value k-point, away from Γ, VASP relaxed ten defect structures with PBEsol, and then, with r²SCAN, the best at each charge that the defect held. A relaxation stops, often at its first step in the second functional, once it is predicted to gain under 4 meV more in the first or 8 meV in the second, and that gain is counted. One that runs out of steps may have up to 50 meV left. The size correction (after Kumagai and Oba) uses a static permittivity of 5.4 to 6.9 by axis.", "The remaining notes are on the crystal's structure and ground state.", "The gap in r²SCAN is typically 20 to 30% too narrow, by our tests."], "caution": "Some of these results are doubtful; see the notes after them.", "values": {"host_band_gap_eV": 5.01, "stable_charges": [1, 0, -1], "transition_levels": [{"charges": "+1/0", "above_valence_band_eV": null, "below_conduction_band_eV": null}, {"charges": "0/-1", "above_valence_band_eV": 1.71, "below_conduction_band_eV": 3.3}], "formation_energy_with_fermi_level_at_valence_band_top_eV": {"+1": null, "0": 1.97, "-1": 3.68}, "formation_energy_with_fermi_level_in_mid_gap_eV": 1.17, "growth_for_these_energies": {"chemical_potentials_from_elements_at_0_K_eV": {"N": 0.0, "S": 0.0}, "in_equilibrium_with": ["the phases into which the crystal would decompose, in its place", "elemental S"]}, "unpaired_electrons": {"+1": null, "0": 1, "-1": 0}, "capture_of_a_carrier": {"charge_before": 0, "captures": "electron", "zero_phonon_line_eV": 3.3, "relaxation_energy_eV": 1.05, "mean_phonon_energy_meV": 32, "huang_rhys_factor": null, "classical_barrier_to_nonradiative_capture_eV": 1.22, "emission_peak_if_radiative_eV": 2.26, "emission_width_at_300_K_eV": 0.58}}, "structure": {"cell": {"a": 10.012, "b": 6.613, "c": 8.127, "beta": 90.42}, "sites": [["Sr", "4e", 0, 0.095, 0.25], ["C", "8f", 0.1182, 0.3594, 0.8957], ["N", "8f", 0.0592, 0.2187, 0.9467], ["S", "8f", 0.2012, 0.4502, 0.3228]], "relaxed_in": "r²SCAN", "starting_structure": "a measured one from the Crystallography Open Database"}, "ground_state": {"method": "r²SCAN", "program": "our DFT code", "energy_above_hull_meV_per_atom": 144, "magnetic_order": "none"}, "notes_on_the_results": {"notes": ["Aligned by the mean electrostatic potential, HSE06's valence-band top lies 0.41 eV below r²SCAN's, and its conduction-band bottom 0.35 eV above r²SCAN's, whose gap is 4.25 eV with the supercell's settings. Unless it is said below, a deep level stays put while those edges move, so its depth changes by that edge's shift.", "The formation energies and levels are from single points in our DFT code with r²SCAN, at the same k-point, on the structures that VASP relaxed: the perfect cell's and the defect's at charges of +1, 0 and −1. The elements' energies are our DFT code's too, as the chemical potentials are. The structures, the spins, the orbitals that decide which states count and the relaxation that follows a capture are VASP's. So are r²SCAN's own gap and band edges above, and the energy by which the perfect crystal traps a carrier, which therefore compares only roughly with the energies here.", "At a charge of −1, it has 1 C at 1.24 Å, where S had 1 C at 1.62 Å, and lies 0.3 Å off the site. At a charge of 0, with one unpaired electron and 80% of the atoms' spin on two N, it has 1 C at 1.22 Å, where S had 1 C at 1.62 Å, and lies 0.8 Å off the site. At a charge of +1, it has 1 C at 1.18 Å, where S had 1 C at 1.62 Å, and lies 0.6 Å off the site, and one S atom has moved 1.4 Å towards the defect's site, and one N and one S have formed a bond of 1.74 Å.", "By these energies the crystal can't form from N₂ at 1000 K and 1 bar (−1.03 eV for N), so, of the growths that its competing phases allow, the one that needs the least of that gas is taken, whether or not it is the best. These energies put the crystal 140 meV per atom above its competing phases of other formulas, so it is taken as level with them, which narrows the chemical potentials' range or fixes them.", "At a charge of 0 the defect can capture an electron from the conduction-band bottom, which frees 3.30 eV. The atoms then move, by 9.5 amu^½ Å in mass-weighted distance, and give 1.05 eV to phonons, so the emission peaks at 2.26 eV. Of that relaxation, 0.41 eV is the correction for the cell's size, mostly for the ions' polarisation beyond it. The motion and its forces are only those within the cell. By the forces that set off that motion, the phonons' mean energy is 32 meV, and so the Huang–Rhys factor is 33. That makes the band 0.43 eV wide at half its height in the cold, and 0.58 eV at 300 K. The two states' parabolas cross 1.2 eV up, which is the classical barrier to capture without light. Any error in HSE06's gap passes into these energies. Stiff modes rule the phonons' mean energy, and far softer ones the atoms' motion, so that Huang–Rhys factor can't be trusted. The electron is taken from its band's edge, though by this method it first traps itself in this crystal, by 0.92 eV, which would lower the zero-phonon line by as much. In our tests in GaN, this method's emission peaks were 0.15 to 0.9 eV too low.", "With the Fermi level less than 1.33 eV below the conduction-band bottom its energy is below zero, so it would form until it had pushed the Fermi level back. No growth is in equilibrium with so unstable a crystal. Its own atoms' chemical potentials are on average 0.14 eV higher than those that are used, and one element's may be many times that, which would shift the formation energies, but not the levels.", "Only the nearest neighbours are listed, so longer bonds may be left out. HSE06 often makes so wide a gap too narrow, by a few tenths of an eV or, in the widest, by over 2 eV, so levels may lie further from one edge or both than is given, and one just inside the true gap may be missed. The edges' error also passes into the formation energies of charged states, and of those with a shallow or localised carrier.", "With two or more holes, this defect may have a lower structure than the search found, since the atoms around it can then bond or move in more ways than were tried. So the values that this is likeliest to change aren't given, and the others are for the structures that were found."]}, "run_times": {"this_property": ["Our DFT code, r²SCAN single point (14 atoms, 45 k-points): 9 s on 4 vCPUs (AMD EPYC).", "Our DFT code, HSE06 single point with band energies (14 atoms, 24 k-points, bands at 8 k-points): 95 s on 16 vCPUs (AMD EPYC).", "Our DFT code, r²SCAN single point with band energies (14 atoms, 75 k-points, bands at 4 k-points): 10 s on 4 vCPUs (AMD EPYC).", "Our DFT code, r²SCAN DFPT Γ-point phonons, permittivity and Born charges with their ground state (14 atoms, 45 k-points, further k-points of its own for the field's response): 19 s on 16 vCPUs (AMD EPYC).", "pydefect, finite-size charge corrections, 11 runs: 2 to 3 s each on 4 vCPUs, summing to 24 s.", "Our DFT code, r²SCAN single point, 4 runs (56 atoms, 1 k-point): from 35 s to 90 s (spin-polarised) on 4 vCPUs (Intel Xeon), summing to 3.5 min.", "Its runs, timed or not, include those on the perfect crystal, and any on an element, but not those behind its hull of competing phases."]}}